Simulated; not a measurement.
{"formula": "Y6SeO12", "space_group": "R-3", "property": "point defect", "of": {"defect": "interstitial O"}, "method": {"name": "DD-RSH-CAM supercell at one k-point, with the atoms held where r²SCAN left them after a search in PBEsol, and corrected for its size", "program": "VASP 6.6.1, with our DFT code for the band gap and the permittivities, and pydefect 0.10.1 for the correction"}, "notes": ["Charges from +2 to −2 were calculated, in a supercell of 76 atoms whose images lie 9.7 Å apart. There, at one mean-value k-point, away from Γ, VASP relaxed 20 defect structures with PBEsol, and then, with r²SCAN, the best at each charge that the defect held. A relaxation stops, often at its first step in the second functional, once it is predicted to gain under 4 meV more in the first or 8 meV in the second, and that gain is counted. One that runs out of steps may have up to 50 meV left. The size correction (after Kumagai and Oba) uses a static permittivity of 14.3 to 15.6 by axis.", "Each charge's spin was chosen at a k-point that splits degenerate levels, and in PBEsol unless another came close there, so a higher one may be the true one. Only its likeliest places were calculated, so a lower one may have been missed. Only the nearest neighbours are listed, so longer bonds may be left out.", "In our tests on nine oxides of Zn, Cd or main-group metals, DD-RSH-CAM's gap was always wider than the measured one, by 0.7 eV on average. So this gap may be too wide, and levels may lie nearer one edge or both than is given.", "The remaining notes are on the crystal's structure and ground state.", "The gap in r²SCAN is typically 20 to 30% too narrow, by our tests."], "caution": "Some of these results are doubtful; see the notes after them.", "structure": {"cell": {"a": 9.664, "c": 9.29}, "sites": [["Y", "18f", 0.045, 0.2554, 0.6456], ["Se", "3a", 0, 0, 0], ["O", "18f", 0.0337, 0.2266, 0.4033], ["O", "18f", 0.0436, 0.1772, 0.8925]], "relaxed_in": "r²SCAN", "starting_structure": "a guess, made by putting other elements into another crystal's structure, and relaxing or resizing it with learned potentials"}, "values": {"host_band_gap_eV": 5.42, "stable_charges": [1, 0, -2], "further_charges_may_be_stable": true, "transition_levels": [{"charges": "+1/0", "above_valence_band_eV": 1.49, "below_conduction_band_eV": 3.94}, {"charges": "0/-2", "above_valence_band_eV": 3.2, "below_conduction_band_eV": 2.22}]}, "ground_state": {"method": "r²SCAN", "program": "our DFT code", "energy_above_hull_meV_per_atom": 8, "magnetic_order": "none"}, "notes_on_the_results": {"notes": ["VASP then ran DD-RSH-CAM on five of the defect's structures and on the perfect cell, with the atoms held. Those are the states that were stable in r²SCAN or might become so, and the hybrid hasn't tested any other charge. The valence-band top is the perfect cell's highest level, moved by r²SCAN's step from its k-point to the true top, and the gap of 5.4 eV is DD-RSH-CAM's by our DFT code. DD-RSH-CAM's share of exact exchange falls from 100% at short range to 25% at long range, which is the inverse of the crystal's electronic permittivity, and is half way between at 0.3 Å.", "As the Fermi level rises through the gap, the defect's charge goes from +1 to 0, then −2. (+1/0) lies 1.49 eV above the valence-band top and 3.94 eV below the conduction-band bottom. (0/−2) lies 3.20 eV above the valence-band top and 2.22 eV below the conduction-band bottom. It takes more than one electron at once, but there the charge −1 lies 0.05 eV higher, so near that a negative U isn't shown.", "Counting from the valence-band top, the study from r²SCAN's energies, in HSE06's gap of 3.9 eV, has (+1/0) at 0.96 eV; (0/−2) at 2.15 eV. That puts (+1/0) 2.96 eV and (0/−2) 1.76 eV below HSE06's conduction-band bottom.", "At a charge of −2, it has 3 Y at 2.07 Å. At a charge of 0, it has 1 O at 1.49 Å. At a charge of +1, with one unpaired electron and 65% of the atoms' spin on one O, it has 1 O at 1.42 Å.", "At a charge of +1, DD-RSH-CAM leaves a force of 3.9 eV/Å, net of any in the perfect cell, on an atom, so that state might gain up to some tenths of an eV by relaxing."], "on_the_method": {"known_error": "This sort of defect wasn't checked systematically, but donors' levels deeper than 0.1 eV were 0.4 eV from measured ones on average, and anion vacancies' 0.2 eV."}}, "run_times": {"this_property": ["Our DFT code, r²SCAN DFPT permittivity and Born charges with their ground state (19 atoms, 81 k-points, further k-points of its own for the field's response): 16 s on 16 vCPUs (AMD EPYC).", "Our DFT code, RPA@r²SCAN dielectric matrix at one q-point with its ground state (19 atoms, 4 k-points, 1,045 empty bands, 150 eV screening cutoff): 25 s on 16 vCPUs (Intel Xeon).", "Our DFT code, DD-RSH-CAM single point (19 atoms, 54 k-points): 1.8 min on 16 vCPUs (Intel Xeon).", "Our DFT code, DD-RSH-CAM's screened stand-in single point with band energies (19 atoms, 54 k-points, bands at 1 k-point): 55 s on 16 vCPUs (AMD EPYC).", "Our DFT code, r²SCAN single point (19 atoms, 54 k-points): 7 s on 4 vCPUs (Intel Xeon).", "Our DFT code, HSE06 single point with band energies (19 atoms, 54 k-points, bands at 1 k-point): 68 s on 16 vCPUs (Intel Xeon).", "Our DFT code, r²SCAN single point with band energies (19 atoms, 100 k-points, bands at 4 k-points): 12 s on 4 vCPUs (Intel Xeon).", "Our DFT code, r²SCAN DFPT Γ-point phonons, permittivity and Born charges with their ground state (19 atoms, 81 k-points, further k-points of its own for the field's response): 54 s on 16 vCPUs (AMD EPYC).", "pydefect, finite-size charge corrections, 21 runs: 2 to 5 s each on 4 vCPUs, summing to 70 s.", "Its runs, timed or not, include those on the perfect crystal, and the semilocal search for the defect's structures."]}}